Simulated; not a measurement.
{"formula": "SrAu6Zn", "space_group": "P4/mmm", "property": "relaxed structure and formation energy", "method": {"name": "r²SCAN", "program": "dft", "known_error": "On alloys and other crystals with few anions or none in our tests, it missed measured formation enthalpies by 0.05 eV per atom and volumes by 1.5% on average. Its competing phases and elements may have used any of our builds. Put on one zero, their energies agreed within 0.13 meV per atom in nine of ten, but about one magnetic run in fifty ended in another state."}, "notes": ["A learned potential took the relaxation's first steps, and DFT finished it. No distortion of lower symmetry was looked for, except any that an order of spins or orbitals brings, so the crystal may be unstable against one.", "The values with spin–orbit coupling rest on a further run, with no atom moved. All the others leave it out.", "The hull is built from a list of measured and predicted phases of these elements, in the same method. Most of those were relaxed by a learned potential and then loosely by DFT, which in a few left the potential's cell as it was.", "In our tests the cohesive energies of 22 transition metals missed by 0.4 eV per atom on average, and a compound carries its elements' errors in proportion.", "The states at the Fermi level are averaged over about 0.1 eV.", "A label such as Au1 counts that element's sites, in the structure's order.", "The formation energy is relative to fcc Sr (ferromagnetic in r²SCAN, unlike the real metal; the moments lower that metal by about 8 meV per Sr atom), fcc Au and hcp Zn.", "Our list of phases has no other structure of this formula, so none was compared."], "caution": "Some of these results are doubtful; see the notes after them.", "structure": {"cell": {"a": 4.095, "c": 9.914}, "sites": [["Sr", "1a", 0, 0, 0], ["Au", "2h", 0.5, 0.5, 0.1352], ["Au", "4i", 0, 0.5, 0.3344], ["Zn", "1b", 0, 0, 0.5]], "relaxed_in": "r²SCAN", "before_relaxation": {"source": "a calculated one from the Alexandria database", "space_group": "P4/mmm", "cell": {"a": 4.211, "c": 9.757}, "sites": [["Sr", "1a", 0, 0, 0], ["Au", "2h", 0.5, 0.5, 0.1373], ["Au", "4i", 0, 0.5, 0.3351], ["Zn", "1b", 0, 0, 0.5]]}}, "values": {"formation_energy_eV_per_atom": -0.344, "energy_above_hull_meV_per_atom": 75, "cohesive_energy_eV_per_atom": 3.32, "band_gap_eV": 0.0, "states_at_fermi_level_per_eV_per_atom": 0.36, "unenhanced_sommerfeld_coefficient_mJ_per_K2_per_mol_of_atoms": 0.86, "density_g_per_cm3": 13.34, "volume_Å3_per_atom": 20.78, "magnetic_order": "none", "formation_energy_with_spin_orbit_eV_per_atom": -0.343, "band_gap_with_spin_orbit_eV": 0.0, "states_at_fermi_level_with_spin_orbit_per_eV_per_atom": 0.4, "dimensions_of_bonding": 3, "is_polar": false, "nearest_neighbours_Å": {"Au–Zn": 2.62, "Au–Au": 2.68, "Sr–Au": 3.19}, "neighbours": {"Sr": "8 Au at 3.19 Å", "Au1": "5 Au (1 at 2.68 and 4 at 2.84 Å) and 4 Sr at 3.19 Å", "Au2": "2 Zn at 2.62 Å and 7 Au (2 at 2.84, 4 at 2.90 and 1 at 3.28 Å)", "Zn": "8 Au at 2.62 Å [cube]"}, "lowest_mixture_of_other_formulas": [{"formula": "SrAu5", "space_group": "P6/mmm", "share_of_atoms": 0.614, "formation_energy_eV_per_atom": -0.482, "structure_is_from": "the Materials Project"}, {"formula": "SrAu8Zn4", "space_group": "I4/mmm", "share_of_atoms": 0.295, "formation_energy_eV_per_atom": -0.359, "structure_is_from": "Alexandria"}, {"formula": "Au5Zn3", "space_group": "Ibam", "share_of_atoms": 0.091, "formation_energy_eV_per_atom": -0.192, "structure_is_from": "the Materials Project"}], "energy_above_that_mixture_meV_per_atom": 75}, "notes_on_the_results": {"notes": ["In a separate calculation of its elastic constants at 0 K, a strain lowered the structure's energy, so it came out mechanically unstable. These values are for it undistorted.", "No lower state came from starting with parallel spins."]}, "run_times": {"relaxation_and_ground_state": ["The learned potential PET-MAD, first guess at the structure, which DFT may not use (8 atoms): 9 s on 4 vCPUs (Intel Xeon).", "r²SCAN single point, 5 runs (8 atoms): from 8 s (196 k-points, light settings) to 17 s (576 k-points) on 4 vCPUs (AMD EPYC), summing to 59 s.", "r²SCAN relaxation (8 atoms, 256 k-points, 5 steps): 19 s on 4 vCPUs (Intel Xeon).", "r²SCAN relaxation (8 atoms, 576 k-points, 5 steps): 8 s on 16 vCPUs (AMD EPYC).", "r²SCAN single point with band energies (8 atoms, 256 k-points, bands at 148 k-points): 20 s on 4 vCPUs (Intel Xeon).", "r²SCAN single point with density of states (8 atoms, 147 k-points, 1,176-point k-mesh for the density of states): 13 s on 4 vCPUs (Intel Xeon).", "r²SCAN+SOC single point with density of states (8 atoms, 147 k-points, 1,176-point k-mesh for the density of states): 16 s on 16 vCPUs (AMD EPYC).", "Together these used 14 vCPU-minutes."]}}